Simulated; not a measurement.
{"material": "R-3c Al₂O₃(0001) on monolayer WS₂", "what": "A dielectric film's permittivity, and the inverse capacitance of its ideal interface, calculated in r²SCAN+rVV10", "check_against_measurements": "The interface capacitance from this method failed its check against measurements, so it is only an ideal, abrupt interface's and shouldn't be taken for a real device's. On six measured capacitors it did worse than guessing, being about 60 m²/F too low for two of amorphous Al₂O₃, for which sapphire stood in, and from 7 too low to 9 too high for the others. The permittivities were far better than guessing, but also missed the bars that were set beforehand: the static one through a few crystals with soft modes, and the electronic one narrowly.", "cell": {"method": "Both lattices are from r²SCAN+rVV10 in VASP, and the channel is strained to fit the film. This is the pair's smallest fit, whose faces needn't be those that would grow. The learned potential PET-MAD, with D3's dispersion, relaxed 32 placings and chose the endings and how the two lie, on a thicker channel that was then cut to one layer. r²SCAN+rVV10 in our DFT code then relaxed the stack to 0.01 eV/Å, within any symmetry that it nearly had, and with the channel's furthest plane of atoms held where that potential left it. The DFT runs have no spin. It wasn't searched for unstable modes, and nothing tests whether the two would react.", "film": {"bulk_lattice_lengths_A": [4.749, 4.749, 12.952], "atoms": 150, "thickness_between_outer_atoms_A": 19.9, "plane_at_the_interface_before_relaxing": "3 Al"}, "channel": {"bulk_lattice_lengths_A": [3.167, 3.167, 12.419], "atoms": 21, "thickness_between_outer_atoms_A": 3.2, "plane_at_the_interface_before_relaxing": "7 S", "strain_in_the_plane": "−1.8% and −1.8%"}, "shortest_distance_across": "2.89 Å, from the channel's S to the film's Al"}, "warnings": ["The film meets the channel with a bare cut of its crystal, whose atoms lack neighbours. A real, passivated face may lie further off, and each Å of vacuum adds 11.3 m²/F."], "definitions": "The permittivity is along the film's normal. For a film of thickness t, 1/C per area is t/(ε ε₀) plus this one interface's inverse capacitance, and a capacitor's other interface adds its own. t counts from where the film would begin if all its atoms had the density of its middle, and each Å by which that plane is moved into the film adds 11.29/ε m²/F. A negative value only means that the film acts thinner than t. The added oxide thickness is the same quantity in Å of SiO₂. The channel's quantum capacitance is left out, and is a further term in series, which can be far larger. Here t counts from 1.88 Å above the channel's highest atom. Our DFT code's own output counts t from the input's dielectric_boundary, midway between the two sides, so it prints another value.", "with_relaxed_ions": {"method": "r²SCAN+rVV10, on 6×6 k-points with 0.026 eV of Fermi–Dirac smearing. A charged sheet over the film draws in 3×10¹² electrons per cm², and the values come from a straight line through the potential's change in the film. The ions relax in its field, at 0 K, with the film free along its normal and in shear but clamped in its plane. Constant forces cancel those that the first relaxation left.", "program": "Our DFT code (PAW, 500 eV)", "known_error": "The permittivity was a median of 4% from measurements at room temperature, on 39 crystals, but four of the five measured above 30 came out 18 to 110% too high. The inverse capacitance failed its check, and in trials on about 40 stacks a thicker film, a tighter relaxation or an electrode's finer k-mesh moved it by up to 0.8 m²/F, but for one that then fell into another structure.", "warnings": ["Some of these results are doubtful; see the notes after them."], "errors_from_the_lines_bend_and_any_leak_alone": {"permittivity": 0.3, "inverse_capacitance_m2_per_F": 0.3}, "static_permittivity": 11.3, "inverse_interface_capacitance_m2_per_F": -0.8, "added_oxide_thickness_A": -0.3, "notes_on_the_results": {"warnings": ["The gate stack's results may be inaccurate because the permittivity varies by 2.3% near the middle of the film. Use a thicker film of one material.", "Relaxing the ions changes the inverse capacitance by 5 m²/F. So large a step can come from a soft shift of the whole film, which depends on this cell's own bonding."]}}, "with_frozen_ions": {"method": "r²SCAN+rVV10, on 6×6 k-points with 0.026 eV of Fermi–Dirac smearing. A charged sheet over the film draws in 3×10¹² electrons per cm², and the values come from a straight line through the potential's change in the film. The ions are frozen.", "program": "Our DFT code (PAW, 500 eV)", "known_error": "The permittivity was 5% too high on average, against 36 measured crystals. This inverse capacitance wasn't compared with measurements. A k-mesh twice as fine moved it by up to 0.3 m²/F on ten electrodes. VASP repeated it within 0.5 on five of the six stacks that had a value in both codes.", "errors_from_the_lines_bend_and_any_leak_alone": {"permittivity": 0.003, "inverse_capacitance_m2_per_F": 0.04}, "electronic_permittivity": 3.09, "inverse_interface_capacitance_m2_per_F": 4.5, "added_oxide_thickness_A": 1.6}, "bulk_crystal": {"method": "The dielectric response of the film's bulk crystal in r²SCAN+rVV10, along the film's normal, at 0 K and in a fixed cell", "program": "our DFT code", "known_error": "Against measurements, the electronic value was 5% too high on average (41 crystals). The static one was a median of 5% off (43), but up to 60% too high where a mode is soft, and over three times too high in rutile.", "pressure_at_this_lattice_GPa": 0.8, "static_permittivity": 11.2, "electronic_permittivity": 3.08}, "structure": {"about": "As relaxed above. The first 150 atoms are the film's.", "cell_in_the_plane_A": [[0.0, 8.226], [-7.124, -4.113]], "symbols": "Al O O O Al Al O O O Al Al O O O Al Al O O O Al Al O O O Al Al O O O Al Al O O O Al Al O O O Al Al O O O Al Al O O O Al Al O O O Al Al O O O Al Al O O O Al Al O O O Al Al O O O Al Al O O O Al Al O O O Al Al O O O Al Al O O O Al Al O O O Al Al O O O Al Al O O O Al Al O O O Al Al O O O Al Al O O O Al Al O O O Al Al O O O Al Al O O O Al Al O O O Al Al O O O Al S W S S W S S W S S W S S W S S W S S W S", "positions_A": "-7.13 -4.11 31.78; -1.57 2.64 31.63; -3.88 1.44 31.63; -1.68 0.04 31.63; -4.75 2.74 30.75; -2.38 1.37 30.49; -5.49 1.46 29.48; -3.27 2.75 29.48; -5.49 4.02 29.48; -2.38 4.11 28.60; -4.75 2.74 28.16; -4.03 1.27 27.30; -3.83 4.11 27.30; -1.64 2.86 27.30; -2.38 1.37 26.47; -7.13 4.11 25.97; -3.10 0.11 25.14; -0.92 1.37 25.14; -3.10 2.63 25.14; -4.75 2.74 24.30; -2.38 1.37 23.82; -4.02 4.00 22.98; -6.21 2.74 22.98; -4.02 1.48 22.98; -2.38 4.11 22.14; -4.75 2.74 21.66; -3.10 2.85 20.82; -5.67 4.11 20.82; -0.73 1.26 20.82; -2.38 1.37 19.98; -4.75 0.00 19.50; -1.65 2.63 18.66; -3.83 1.37 18.66; -1.65 0.11 18.65; -4.75 2.74 17.82; -2.38 1.37 17.33; -5.47 1.48 16.49; -3.30 2.75 16.50; -5.48 4.00 16.49; -2.38 4.11 15.66; -4.75 2.74 15.19; -4.01 1.28 14.31; -3.85 4.11 14.33; -1.64 2.83 14.33; -2.37 1.37 13.32; -4.75 0.00 13.04; -3.18 0.09 12.15; -0.86 1.32 12.16; -3.05 2.70 12.19; -4.72 2.74 11.92; -2.38 4.11 31.78; -3.95 -1.47 31.63; -6.25 -2.68 31.63; -4.06 4.15 31.63; 0.00 2.74 30.75; -4.75 5.48 30.49; -0.74 1.46 29.48; -5.65 -1.37 29.48; -0.74 4.02 29.48; -4.75 0.00 28.60; 0.00 2.74 28.16; -6.40 -2.85 27.30; -6.21 0.00 27.30; -4.02 -1.26 27.30; -4.75 5.48 26.47; -2.38 4.11 25.97; -5.48 4.23 25.14; -3.30 5.48 25.14; -5.48 -1.48 25.14; 0.00 2.74 24.30; -4.75 5.48 23.82; -6.40 -0.11 22.98; -1.46 2.74 22.98; -6.40 -2.63 22.98; -4.75 0.00 22.14; -7.13 -1.37 21.66; -5.48 -1.26 20.82; -0.92 4.11 20.82; -3.10 5.37 20.82; -4.75 5.49 19.98; -7.13 4.11 19.49; -4.02 -1.48 18.66; -6.21 -2.74 18.65; -4.02 4.23 18.66; 0.00 2.74 17.82; -4.75 5.48 17.33; -0.72 1.48 16.49; -5.67 -1.36 16.49; -0.73 4.00 16.50; -4.75 0.00 15.64; -7.12 -1.37 15.19; -6.39 -2.84 14.31; -6.22 0.01 14.31; -4.02 -1.28 14.31; -4.76 -2.74 13.32; 0.00 0.00 13.04; -5.55 4.20 12.16; -3.26 5.41 12.19; -5.46 -1.41 12.15; -0.02 2.77 11.92; -4.75 0.00 31.78; -6.32 2.64 31.63; -1.50 5.55 31.63; -6.43 0.04 31.63; -2.38 6.86 30.75; -7.13 1.37 30.49; -3.11 5.57 29.48; -0.90 6.86 29.48; -3.12 -0.09 29.48; -7.13 4.11 28.60; -2.38 -1.37 28.16; -1.65 5.38 27.30; -1.46 0.00 27.30; -6.39 2.86 27.30; 0.00 5.48 26.47; -4.75 0.00 25.97; -0.73 4.23 25.14; -5.67 1.37 25.14; -0.73 6.74 25.14; -2.38 6.86 24.30; -7.13 1.37 23.82; -1.65 -0.11 22.98; -3.83 -1.37 22.98; -1.65 5.60 22.98; 0.00 8.23 22.14; -2.38 6.86 21.66; -0.73 6.97 20.82; -3.30 0.00 20.82; -5.48 1.26 20.82; 0.00 5.48 19.98; -2.38 4.11 19.50; -6.40 2.63 18.65; -1.46 5.49 18.66; -6.40 0.11 18.66; -2.38 6.85 17.82; -7.12 1.37 17.33; -3.10 5.59 16.50; -0.92 6.86 16.49; -3.11 -0.11 16.49; 0.00 0.00 15.64; -2.38 -1.37 15.19; -1.64 5.39 14.33; -1.48 0.00 14.31; -6.39 2.84 14.31; -7.12 1.38 13.32; -2.38 4.11 13.08; -0.81 4.24 12.19; -5.62 1.32 12.15; -0.71 6.82 12.16; -2.39 6.83 11.92; -2.71 5.87 6.04; -1.01 5.29 7.63; -2.71 5.91 9.20; -0.69 3.52 6.04; -6.10 -1.18 7.60; -0.66 3.50 9.20; -3.73 2.95 6.04; -2.04 2.34 7.63; -3.76 2.93 9.20; -5.75 -2.94 6.02; -4.08 4.71 7.63; -5.78 -2.93 9.20; -1.70 0.60 6.02; 0.00 0.00 7.60; -1.70 0.58 9.20; -4.75 0.00 6.00; -3.06 -0.58 7.60; -4.75 0.00 9.18; -6.80 2.34 6.02; -5.10 1.76 7.60; -6.77 2.36 9.20"}, "run_times": ["structure search with the learned potential PET-MAD and D3 (192 atoms): 435 s on 16 vCPUs (Intel Xeon).", "r²SCAN+rVV10 relaxation of the stack in our DFT code (171 atoms): 692 s on 16 vCPUs (AMD EPYC).", "r²SCAN+rVV10 gating of the stack with frozen ions in our DFT code (171 atoms): 539 s on 16 vCPUs (AMD EPYC).", "r²SCAN+rVV10 gating of the stack with relaxed ions in our DFT code (171 atoms): 897 s on 32 vCPUs (AMD EPYC).", "r²SCAN+rVV10 dielectric response of the bulk crystal in our DFT code (10 atoms): 32 s on 16 vCPUs (AMD EPYC)."]}